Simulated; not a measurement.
{"formula": "Y8PtSe3S4", "space_group": "R-3m", "property": "plasma frequency and Fermi velocity", "method": {"name": "r²SCAN", "program": "The DFT code and BoltzTraP2 26.3.1", "known_error": "In our tests on 28 metals, its plasma frequencies missed the measured ones by 13% in the median and were mostly too high, most of all in the magnets Fe and FeSn, at 1.7 and 2.6 times the measured."}, "notes": ["BoltzTraP2 interpolated the bands from 417 irreducible k-points. The sums over the Fermi surface are at 300 K, without spin–orbit coupling. The plasma frequency is Drude's, unscreened. All electrons are taken to have one mean free path λ, which isn't calculated. Correlations that make electrons heavier are left out."], "values": {"plasma_frequency_eV": 2.58, "rms_fermi_velocity_1e5_m_per_s": 3.98, "resistivity_times_mean_free_path_1e-16_ohm_m2": 33.8, "lowest_plasma_frequency_eV": 2.27, "highest_plasma_frequency_eV": 2.73, "resistivity_times_mean_free_path_along_best_axis_1e-16_ohm_m2": 30.1, "resistivity_times_mean_free_path_along_worst_axis_1e-16_ohm_m2": 44.8}, "structure": {"cell": {"a": 8.021, "c": 19.618}, "sites": [["Y", "6c", 0, 0, 0.2433], ["Y", "18h", 0.1605, 0.8395, 0.0851], ["Pt", "3a", 0, 0, 0], ["Se", "9e", 0.5, 0, 0], ["S", "3b", 0, 0, 0.5], ["S", "9d", 0.5, 0, 0.5]], "relaxed_in": "r²SCAN", "starting_structure": "a calculated one from the Alexandria database"}, "ground_state": {"method": "r²SCAN", "program": "dft", "energy_above_hull_meV_per_atom": 15, "magnetic_order": "none"}, "notes_on_the_results": {"notes": ["The plasma frequency is 2.73 eV in the ab plane and 2.27 along c, with a root mean square of 2.58. On their own k-mesh, these sums have 0.37 states per eV and atom at the Fermi level.", "The resistivity times λ is 30.1 × 10⁻¹⁶ Ω m² in the ab plane and 44.8 along c, with a harmonic mean of 33.8."]}, "run_times": {"this_property": ["r²SCAN single point with band energies, 7 runs (16 atoms, 5×5×5 k-mesh): from 10 s (bands at 32 k-points) to 33 s (bands at 320 k-points) on 16 vCPUs (AMD EPYC), summing to 2.8 min.", "BoltzTraP2, band interpolation and Boltzmann transport, 4 runs (16 atoms, 7 bands): from 3 s (32 irreducible k-points) to 4 s (417 irreducible k-points) on 4 vCPUs (AMD EPYC), summing to 13 s.", "Together these used 45 vCPU-minutes."]}}